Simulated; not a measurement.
{"formula": "Fe(SeO4)F", "space_group": "C2/c", "property": "refractive index and optical absorption", "method": {"name": "r²SCAN+U by independent particles, moved to HSE06's gap, without excitons, local fields, phonons or spin–orbit coupling", "program": "dft", "known_error": "We have no test on magnets, and in our tests on 54 other crystals with direct gaps over 1.2 eV, it missed the refractive index measured below the gap by 3% on average."}, "notes": ["In a magnet one shift for all transitions is crude, and those within an ion's own shell, which colour many such crystals, are missing.", "The onsets share the error of HSE06's gap. In our tests on 44 magnetic insulators of 3d metals, HSE06 missed the measured gap, mostly an edge of absorption, by 0.7 eV on average, and was usually too wide.", "The remaining notes are on the crystal's structure and ground state.", "In our tests on oxides, the gap in r²SCAN with a U missed measured ones by 0.5 eV on average, and was about as often too wide as too narrow.", "r²SCAN+U can choose the wrong magnetic order, or give one to a crystal that really has none."], "structure": {"cell": {"a": 7.587, "b": 7.308, "c": 7.513, "beta": 120.13}, "sites": [["Fe", "4a", 0, 0, 0], ["Se", "4e", 0, 0.3881, 0.25], ["O", "8f", 0.0185, 0.2639, 0.4416], ["O", "8f", 0.1975, 0.4757, 0.8385], ["F", "4e", 0, 0.9303, 0.25]], "relaxed_in": "r²SCAN+U (U = 2.5 eV on Fe)", "starting_structure": "a calculated one, made by putting other elements into a structure from the Materials Project or the Crystallography Open Database and relaxing it with the learned potential PET-OMat"}, "values": {"refractive_index_at_long_wavelengths": 1.84, "electronic_permittivity": 3.39, "refractive_index_at_589_nm": 1.89, "refractive_index_at_589_nm_by_polarisation": {"at 3° from c": 1.85, "along b": 1.91, "nearly perpendicular to the bc plane": 1.92}, "birefringence_at_long_wavelengths": 0.058, "birefringence_at_589_nm": 0.075, "abbe_number": 22, "onset_of_direct_absorption_at_1_per_μm_eV": 4.17, "onset_above_band_gap_eV": 0.22, "onset_of_direct_absorption_at_10_per_μm_eV": 4.34, "direct_absorption_at_589_nm_per_μm": 0, "efficiency_of_an_ideal_solar_cell_0.5_μm_thick_by_direct_absorption_percent": 0.0}, "ground_state": {"method": "r²SCAN+U", "program": "dft", "energy_above_hull_meV_per_atom": 0, "magnetic_order": "antiferromagnetic"}, "notes_on_the_results": {"notes": ["Every transition is moved up by 1.13 eV, which makes the least direct gap 3.94 eV, as in HSE06. That is also its band gap.", "The transition across r²SCAN+U's least direct gap is weak: its Kane energy 2|p|²/m is 0.02 eV, as a mean over polarisations. The first transition at that point whose mean Kane energy is 1 eV or more lies 1.83 eV higher.", "The polarisations' onsets lie close together: their spread, from where one reaches 1 per μm to where all do, is 0.06 eV.", "Up to 11 eV, the mean ε₂, smoothed, has peaks of 2.6 at 4.6 eV, 2.9 at 5.3 eV, 2.4 at 7.6 eV and 3.6 at 10.6 eV."]}, "run_times": {"this_property": ["HSE06 single point with band energies (28 atoms, 3×3×3 k-mesh, bands at 8 k-points, spin-polarised): 1.7 min on 16 vCPUs (AMD EPYC).", "r²SCAN+U single point with independent-particle optics, 2 runs (28 atoms, 5×5×5 k-mesh, spin-polarised): 22 s (1 k-point for the optics, 63 empty bands) and 18 min (100 empty bands) on 16 vCPUs (AMD EPYC).", "Together these used 5.4 vCPU-hours."]}}